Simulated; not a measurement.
{"formula": "SrSeO3", "space_group": "P2_1/m", "property": "point defect", "of": {"defect": "Na on Sr's site"}, "method": {"name": "HSE06 supercell at one k-point, with the atoms held where r²SCAN left them after a search in PBEsol, and corrected for its size", "program": "VASP 6.6.1, with our DFT code for the band gap and the permittivities, and pydefect 0.10.1 for the correction", "known_error": "Only two deep acceptors' levels were checked, which were 0.06 and 0.13 eV deeper than measured; it binds localised holes less deeply than our study in r²SCAN, by up to 2 eV in the widest gaps."}, "notes": ["Charges from +1 to −1 were calculated, in a supercell of 60 atoms whose images lie 10.5 Å apart. There, at one mean-value k-point, away from Γ, VASP relaxed ten defect structures with PBEsol, and then, with r²SCAN, the best at each charge that the defect held. A relaxation stops, often at its first step in the second functional, once it is predicted to gain under 4 meV more in the first or 8 meV in the second, and that gain is counted. One that runs out of steps may have up to 50 meV left. The size correction (after Kumagai and Oba) uses a static permittivity of 7.7 to 18.5 by axis.", "Only the nearest neighbours are listed, so longer bonds may be left out.", "The remaining notes are on the crystal's structure and ground state.", "The gap in r²SCAN is typically 20 to 30% too narrow, by our tests."], "caution": "Some of these results are doubtful; see the notes after them.", "structure": {"cell": {"a": 4.469, "b": 5.476, "c": 6.55, "beta": 107.23}, "sites": [["Sr", "2e", 0.1563, 0.25, 0.2997], ["Se", "2e", 0.4326, 0.25, 0.8422], ["O", "2e", 0.8275, 0.25, 0.8899], ["O", "4f", 0.3222, 0.0103, 0.6708]], "relaxed_in": "r²SCAN", "starting_structure": "a measured one from the Crystallography Open Database"}, "values": {"host_band_gap_eV": 5.15, "stable_charges": [0, -1], "further_charges_may_be_stable": true, "transition_levels": [{"charges": "0/-1", "above_valence_band_eV": null, "below_conduction_band_eV": null}]}, "ground_state": {"method": "r²SCAN", "program": "our DFT code", "energy_above_hull_meV_per_atom": 0, "magnetic_order": "none"}, "notes_on_the_results": {"notes": ["VASP then ran HSE06 on three of the defect's structures and on the perfect cell, with the atoms held. Those are the states that were stable in r²SCAN or might become so, and the hybrid hasn't tested any other charge. The valence-band top is the perfect cell's highest level, moved by r²SCAN's step from its k-point to the true top, and the gap of 5.1 eV is HSE06's by our DFT code.", "As the Fermi level rises through the gap, the defect's charge goes from 0 to −1. (0/−1) isn't settled: at a charge of 0, the study in r²SCAN, with self-interaction taken out, traps its hole, and the hybrid binds it less than that study does, and by under 0.6 eV if at all, on a structure from that study. It isn't known whether the defect can turn positive.", "Counting from the valence-band top, the study from r²SCAN's energies, in the same gap, has (0/−1) at 0.83 eV. That study's energy at a charge of 0 isn't plain r²SCAN's, whose self-interaction tends to spread a carrier. The trapped hole's energy is taken from its orbital, as calculated in the same structure without that carrier.", "At a charge of −1, it has 7 O at 2.56 to 2.83 Å, where Sr had 9 O at 2.62 to 3.02 Å (of which 2 O are now 3.29 to 3.31 Å away).", "With self-interaction taken out, the study in r²SCAN traps a hole 0.83 eV from the valence-band top, at a charge of 0. Methods can differ by half an eV or more on such a carrier, even on one structure.", "These further numbers aren't settled. A state at a charge of 0 isn't counted, since a carrier is bound less than in r²SCAN with its self-interaction taken out. If it is counted, then by HSE06's own states, at 0 and −1, (0/−1) lies 0.42 eV above the valence-band top.", "No starting structure put a second hole into the first one's distortion, so a state with two may lie lower than any here, which would deepen its level or add one.", "HSE06 often makes so wide a gap too narrow, by a few tenths of an eV or, in the widest, by over 2 eV, so levels may lie further from one edge or both than is given, and one just inside the true gap may be missed."]}, "run_times": {"this_property": ["Our DFT code, r²SCAN single point (10 atoms, 60 k-points): 7 s on 4 vCPUs (AMD EPYC).", "Our DFT code, HSE06 single point with band energies (10 atoms, 36 k-points, bands at 2 k-points): 23 s on 16 vCPUs (AMD EPYC).", "Our DFT code, r²SCAN single point with band energies (10 atoms, 144 k-points, bands at 4 k-points): 6 s on 4 vCPUs (AMD EPYC).", "Our DFT code, r²SCAN DFPT Γ-point phonons, permittivity and Born charges with their ground state (10 atoms, 60 k-points, further k-points of its own for the field's response): 18 s on 16 vCPUs (AMD EPYC).", "pydefect, finite-size charge corrections, 20 runs: 2 to 3 s each on 4 vCPUs, summing to 41 s.", "Its runs, timed or not, include those on the perfect crystal, and the semilocal search for the defect's structures."]}}